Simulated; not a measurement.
{"formula": "C2H4CuN8O2", "space_group": "P-1", "property": "effective masses", "method": {"name": "r²SCAN+rVV10 without spin–orbit coupling or phonons, as the bare bands' conductivity masses, averaged over each edge's carriers at 300 K", "program": "The DFT code and BoltzTraP2 26.3.1", "known_error": "We have no test on magnets or on bands as narrow as its electrons' and holes', whose masses depend strongly on the functional, and whose real carriers often hop as small polarons."}, "notes": ["A carrier's mass is the harmonic mean over directions.", "The distance to the next band is the least at one k-point, among the states within 0.1 eV of the edge.", "A density-of-states mass is that of one band with both spins which would hold as many carriers.", "The moments are held in their order, which a real crystal may have lost at 300 K. Another order, even of nearly the same energy, can halve or double a heavy mass.", "Values are capped at 50 mₑ. A heavier mass is only rough, and the interpolation's noise can make it far too light.", "Coordinates of k are in the reciprocal axes of the conventional cell.", "The remaining notes are on the crystal's structure and ground state.", "r²SCAN binds monovalent Cu in oxides too weakly against divalent Cu and the metal, by about 0.1 eV for each Cu atom in our test against measurement. So it makes Cu₂O unstable against CuO and Cu, though the real one is stable.", "Without a U, the gap in r²SCAN+rVV10 of a compound with moments on an open d shell can be several times too narrow.", "r²SCAN+rVV10 can choose the wrong magnetic order, or give one to a crystal that really has none."], "caution": "Some of these results are doubtful; see the notes after them.", "structure": {"cell": {"a": 7.23, "b": 7.407, "c": 7.354, "alpha": 119.35, "beta": 107.62, "gamma": 91.53}, "sites": [["Cu", "2i", 0.1827, 0.4511, 0.2217], ["C", "2i", 0.4014, 0.2424, 0.6339], ["C", "2i", 0.439, 0.7373, 0.1786], ["O", "2i", 0.1816, 0.1956, 0.9477], ["O", "2i", 0.1733, 0.7096, 0.4812], ["N", "2i", 0.1511, 0.1209, 0.3361], ["N", "2i", 0.1504, 0.6421, 0.9325], ["N", "2i", 0.2411, 0.3075, 0.3925], ["N", "2i", 0.2494, 0.0762, 0.4875], ["N", "2i", 0.2567, 0.6238, 0.103], ["N", "2i", 0.2634, 0.7617, 0.9069], ["N", "2i", 0.3992, 0.3888, 0.5786], ["N", "2i", 0.4462, 0.8246, 0.0595], ["H", "2i", 0.0731, 0.0694, 0.8686], ["H", "2i", 0.1992, 0.8462, 0.4889], ["H", "2i", 0.2164, 0.7324, 0.6328], ["H", "2i", 0.3101, 0.1523, -0.0441]], "relaxed_in": "r²SCAN+rVV10", "starting_structure": "a measured one from the Crystallography Open Database"}, "values": {"electron_mass_mₑ": 5.4, "electron_masses_by_direction_mₑ": {"along b": 3.5, "at 21° from the normal to the ab plane": 3.9, "normal to the bc plane": "over 50"}, "electron_density_of_states_mass_mₑ": 5.4, "effective_density_of_conduction_states_at_300_K_per_cm3": 3.2e+20, "conduction_bottom_at": "near k = (0.28, −0.46, 0.43)", "distance_to_the_next_conduction_band_of_its_spin_eV": 0.01, "distance_to_the_conduction_bottom_of_the_other_spin_eV": 2.38, "hole_mass_mₑ": 9.1, "hole_masses_by_direction_mₑ": {"at 8° from [101]": 3.6, "at 7° from [10−1]": 25, "at 3° from the normal to the ac plane": "over 50"}, "hole_density_of_states_mass_mₑ": 7.6, "effective_density_of_valence_states_at_300_K_per_cm3": 5.2e+20, "valence_top_at": "Γ", "distance_to_the_next_valence_band_of_its_spin_eV": 0.06, "distance_to_the_valence_top_of_the_other_spin_eV": 0.4}, "ground_state": {"method": "r²SCAN+rVV10", "program": "dft", "energy_above_hull_meV_per_atom": 280, "magnetic_order": "ferromagnetic", "kind_of_order_is_decided_in_this_method": false}, "notes_on_the_results": {"notes": ["Electrons, whose edge lies at a point near k = (0.28, −0.46, 0.43): 3.45 mₑ along b, 3.88 at 21° from the normal to the ab plane and 92 normal to the bc plane, with a harmonic mean of 5.37. Their density-of-states mass, that of one band with both spins which would hold as many carriers as all their valleys do, is 5.42 mₑ. At the edge's own wavevector, the next band of its spin lies 0.04 eV higher. Among the states within 0.1 eV of the edge, that vertical distance falls to about 0.01 eV. The other spin's edge lies about 2.38 eV higher.", "Holes, whose edge lies at Γ: 3.56 mₑ at 8° from [101], 24.8 at 7° from [10−1] and 140 at 3° from the normal to the ac plane, with a harmonic mean of 9.13. Their density-of-states mass, that of one band with both spins which would hold as many carriers as all their valleys do, is 7.59 mₑ. At the edge's own wavevector, the next band of its spin lies 0.20 eV lower. Among the states within 0.1 eV of the edge, that vertical distance falls to about 0.06 eV. The other spin's edge lies about 0.40 eV lower.", "HSE06 puts the valence top at zone-boundary point k = (0.5, 0, −0.5), so the holes' masses may differ from these.", "The gap of these bands, 1.58 eV, is well under HSE06's, 4.15, but HSE06 can overstate the gaps of such compounds, so either may be the nearer.", "The remaining notes are on the crystal's structure and ground state.", "The magnetic order is undecided, since the lowest states are too close to rank with confidence.", "The gap depends on the order: in r²SCAN+rVV10 and on the same k-points, another state, with opposed spins and no net moment, has a gap that is 0.09 eV wider."]}, "run_times": {"this_property": ["r²SCAN+rVV10 single point with band energies, 5 runs (34 atoms, 144 k-points, spin-polarised): from 28 s (bands at 1 k-point) to 68 s (bands at 303 k-points) on 16 vCPUs (AMD EPYC), summing to 4.2 min.", "BoltzTraP2, band interpolation and Boltzmann transport (34 atoms, 6 bands, 355 irreducible k-points): 6 s on 4 vCPUs (AMD EPYC).", "Together these used 67 vCPU-minutes."]}}